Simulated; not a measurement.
{"formula": "Ti2BC", "space_group": "Cmcm", "property": "orbital make-up of the electronic states", "method": {"name": "r²SCAN, with Löwdin's projections of the states", "program": "our DFT code", "known_error": "In our tests on 61 crystals, our DFT code and VASP agreed within 0.05 eV on a centre and 1 point on a share nine times in ten, but another choice of orbitals often changes a share by 10 to 60% of itself, and typically moves a centre by 0.1 eV, or by 0.3 for an early metal's d and 0.7 for a metal's p."}, "notes": ["Our DFT code projects the states on free atoms' orbitals, made orthogonal by Löwdin's method, and our own script averages over energy, so counts and shares are approximate.", "A shell's centre is the mean energy of the middle 80% of its filled states, over all its element's atoms, and its marks are the means around their 10% and 90% points. Its count includes its share of the bonds, so a formally empty shell has one too.", "Energies are from the Fermi level, and states are counted down to −17 eV. A shell may have gaps between its marks, so its centre is a mean and needn't be a level. Weight in a distant band can pull a mark far out, and the centre too.", "Densities of states are of both spins, and are converged to about 5%, except beside narrow peaks and in dips. Those at the Fermi level are averaged over about 0.1 eV, so beside a steep edge they take in its tail.", "The rest of the states lies in shells that aren't named, such as most elements' outer s, or in no orbital, as between the atoms. Most metals' empty p shells aren't projected on, so their neighbours' counts and shares take in part of that weight."], "values": {"filled_shells": {"Ti 3d": {"electrons_per_atom": 2.8, "centre_eV": -2.56, "lower_mark_eV": null, "upper_mark_eV": -0.5}, "B 2p": {"electrons_per_atom": 2.7, "centre_eV": null, "lower_mark_eV": null, "upper_mark_eV": -1.5}, "C 2p": {"electrons_per_atom": 3.4, "centre_eV": -3.13, "lower_mark_eV": -4.8, "upper_mark_eV": -1.7}}, "states_at_the_fermi_level_per_eV_per_atom": 0.36, "mean_states_per_eV_per_atom_in_ranges_from_the_fermi_level": {"−1.5 to 0 eV": 0.34, "−0.3 to 0 eV": 0.32, "0 to 0.3 eV": 0.32, "0 to 1.5 eV": 0.38}, "shares_at_the_fermi_level_percent": {"Ti 3d": 81, "C 2p": 9, "B 2p": 6, "the rest": 3}, "states_at_the_fermi_level_per_eV_per_atom_of_its_element": {"Ti 3d": 0.58, "B 2p": 0.09, "C 2p": 0.13}}, "structure": {"cell": {"a": 3.166, "b": 17.497, "c": 3.04}, "sites": [["Ti", "4c", 0, 0.0701, 0.25], ["Ti", "4c", 0, 0.3084, 0.25], ["B", "4c", 0, 0.4726, 0.25], ["C", "4c", 0, 0.1885, 0.25]], "relaxed_in": "r²SCAN", "starting_structure": "a calculated one from the Alexandria database"}, "ground_state": {"method": "r²SCAN", "program": "our DFT code", "energy_above_hull_meV_per_atom": 34, "magnetic_order": "none"}, "notes_on_the_results": {"notes": ["Part of B 2p lies far down, among the s bands, which pull its lower mark down to −7.9 eV, and can pull its centre too, which comes out at −3.58 eV, so neither is given as a value.", "Part of Ti 3d lies far down, among the s bands, which pull its lower mark down to −7.0 eV, so that isn't given as a value.", "Within 1.5 eV of the Fermi level the density of states, per eV and atom and averaged over about 0.1 eV, is highest (0.66) at the lower end of that range. Within 1.5 eV of the Fermi level it is lowest (0.23) at −1.20 eV."]}, "run_times": {"this_property": ["Our DFT code, r²SCAN single point with density of states (8 atoms, 1,452 k-points, 9,702-point k-mesh for the density of states): 23 s on 16 vCPUs (AMD EPYC)."]}}